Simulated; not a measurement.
{"formula": "KZr(HPO4)(PO4)", "space_group": "P2/c", "property": "point defect", "of": {"defect": "O vacancy", "site": ["O", "4g", 0.2548, 0.2913, 0.2142]}, "method": {"name": "r²SCAN supercell at one k-point, searched from several starting structures in PBEsol, corrected for its size, and set against HSE06's band edges", "program": "VASP 6.6.1, with our DFT code for the band edges and the permittivity, and pydefect 0.10.1 for the correction", "known_error": "Seven anion vacancies' levels were 0.6 eV from measured ones on average; formation energies were 0.5 eV off for Schottky and Frenkel pairs, nearly all in halides, and a like calculation of neutral oxygen vacancies was 0.8 eV off."}, "notes": ["The remaining notes are on the crystal's structure and ground state.", "The gap in r²SCAN is typically 20 to 30% too narrow, by our tests."], "caution": "Some of these results are doubtful; see the notes after them.", "values": {"host_band_gap_eV": 6.18, "stable_charges": [2, 0], "further_charges_may_be_stable": true, "transition_levels": [{"charges": "+2/0", "above_valence_band_eV": 3.09, "below_conduction_band_eV": 3.09}], "formation_energy_with_fermi_level_at_valence_band_top_eV": {"+2": -3.36, "+1": -0.02, "0": 2.82}, "formation_energy_with_fermi_level_in_mid_gap_eV": 2.81, "growth_for_these_energies": {"favours_the_defect": "most", "chemical_potentials_from_elements_at_0_K_eV": {"O": -2.04}, "in_equilibrium_with": ["the phases into which the crystal would decompose, in its place", "H₂ gas at 1000 K and 1 bar", "solid KH₂PO₄ from the Materials Project", "solid KPO₃ from the Materials Project"]}, "opposite_growth": {"chemical_potentials_from_elements_at_0_K_eV": {"O": -1.1}, "in_equilibrium_with": ["the phases into which the crystal would decompose, in its place", "O₂ gas at 1000 K and 1 bar"], "adds_to_formation_energy_eV": 0.94}, "capture_of_a_carrier": {"charge_before": 1, "captures": "electron", "zero_phonon_line_eV": 3.34, "relaxation_energy_eV": 1.8, "mean_phonon_energy_meV": 100, "huang_rhys_factor": null, "classical_barrier_to_nonradiative_capture_eV": 0.33, "emission_peak_if_radiative_eV": 1.53, "emission_width_at_300_K_eV": 1.02}}, "structure": {"cell": {"a": 9.278, "b": 5.382, "c": 16.589, "beta": 114.28}, "sites": [["K", "2e", 0, 0.0244, 0.25], ["K", "2f", 0.5, 0.9381, 0.25], ["Zr", "4g", 0.2527, 0.2256, 0.4982], ["H", "4g", 0.2528, 0.4634, 0.2425], ["P", "4g", 0.1627, 0.2733, 0.111], ["P", "4g", 0.3347, 0.2747, 0.8847], ["O", "4g", 0.0126, 0.2408, 0.4098], ["O", "4g", 0.1942, 0.4925, 0.5698], ["O", "4g", 0.2263, 0.0418, 0.0839], ["O", "4g", 0.254, 0.296, 0.7846], ["O", "4g", 0.2548, 0.2913, 0.2142], ["O", "4g", 0.2639, 0.0554, 0.9161], ["O", "4g", 0.3126, 0.4857, 0.4285], ["O", "4g", 0.4874, 0.2223, 0.5865]], "relaxed_in": "r²SCAN", "starting_structure": "a calculated one from the Materials Project"}, "ground_state": {"method": "r²SCAN", "program": "our DFT code", "energy_above_hull_meV_per_atom": 5, "magnetic_order": "none"}, "notes_on_the_results": {"notes": ["Charges from +2 to 0 were calculated, in a supercell of 104 atoms whose images lie 10.7 Å apart. There, at one mean-value k-point, away from Γ, VASP relaxed eight defect structures with PBEsol, and then, with r²SCAN, the best at each charge that the defect held. A relaxation stops, often at its first step in the second functional, once it is predicted to gain under 4 meV more in the first or 8 meV in the second, and that gain is counted. One that runs out of steps may have up to 50 meV left. The size correction (after Kumagai and Oba) uses a static permittivity of 7.7 to 8.5 by axis. Of three sites it is on the one that is lowest at a charge of +2, by 1.11 and 1.42 eV in PBEsol. Its other charges were started only there, and on another site its levels may differ. Of the eight sites that O has, only three were calculated.", "Aligned by the mean electrostatic potential, HSE06's valence-band top lies 0.81 eV below r²SCAN's, and its conduction-band bottom 0.36 eV above r²SCAN's, whose gap is 5.01 eV with the supercell's settings. Unless it is said below, a deep level stays put while those edges move, so its depth changes by that edge's shift.", "The level (+2/0) takes more than one electron at once (negative U), and there the charge +1 lies 0.25 eV higher.", "At a charge of +2, one P atom nearby moves 1.1 Å away from the site, and then has 4 O at 1.50 to 1.69 Å. At a charge of 0, its nearest H (at first 1.04 Å away) moves about 0.4 Å outwards.", "These energies put the crystal 5 meV per atom above its competing phases of other formulas, which is within the functional's error, so it is taken as level with them, which narrows the chemical potentials' range or fixes them.", "At a charge of +1 the defect can capture an electron from the conduction-band bottom, which frees 3.34 eV. The atoms then move, by 4.0 amu^½ Å in mass-weighted distance, and give 1.80 eV to phonons, so the emission peaks at 1.53 eV. Of that relaxation, 0.37 eV is the correction for the cell's size, mostly for the ions' polarisation beyond it. The motion and its forces are only those within the cell. By the forces that set off that motion, the phonons' mean energy is 100 meV, and so the Huang–Rhys factor is 18. That makes the band 1.00 eV wide at half its height in the cold, and 1.02 eV at 300 K. The two states' parabolas cross 0.33 eV up, which is the classical barrier to capture without light. Any error in HSE06's gap passes into these energies. This capture is at the level (+1/0), 2.84 eV above the valence-band top and 3.34 eV below the conduction-band bottom. That isn't among the levels above, since the state at a charge of +1 misses being stable by 0.25 eV where it comes nearest. In that state, with one unpaired electron and 88% of the atoms' spin on one P and three O, its nearest H (at first 1.04 Å away) moves about 0.55 Å outwards. Stiff modes rule the phonons' mean energy, and far softer ones the atoms' motion, so that Huang–Rhys factor can't be trusted. The electron is taken from its band's edge, though by this method it first traps itself in this crystal, by 0.86 eV, which would lower the zero-phonon line by as much. In our tests in GaN, this method's emission peaks were 0.15 to 0.9 eV too low.", "No run was made at a negative charge, since the search stops where PBEsol shows no level of the defect's own for more electrons, so such a state isn't ruled out.", "H₂ and O₂ are taken as no richer than at 1000 K and 1 bar, and all else is at 0 K. With the Fermi level less than 1.68 eV above the valence-band top its energy is below zero, so it would form until it had pushed the Fermi level back.", "Only the nearest neighbours are listed, so longer bonds may be left out. HSE06 often makes so wide a gap too narrow, by a few tenths of an eV or, in the widest, by over 2 eV, so levels may lie further from one edge or both than is given, and one just inside the true gap may be missed. The edges' error also passes into the formation energies of charged states, and of those with a shallow or localised carrier."]}, "run_times": {"this_property": ["Our DFT code, r²SCAN single point (52 atoms, 12 k-points): 11 s on 16 vCPUs (AMD EPYC).", "Our DFT code, HSE06 single point with band energies (52 atoms, 8 k-points, bands at 3 k-points): 2.7 min on 32 vCPUs (AMD EPYC).", "Our DFT code, r²SCAN single point with band energies (52 atoms, 30 k-points, bands at 4 k-points): 17 s on 16 vCPUs (AMD EPYC).", "Our DFT code, r²SCAN DFPT Γ-point phonons, permittivity and Born charges with their ground state (52 atoms, 12 k-points, further k-points of its own for the field's response): 2.7 min on 16 vCPUs (AMD EPYC).", "pydefect, finite-size charge corrections, 9 runs: 2 to 3 s each on 4 vCPUs (AMD EPYC), summing to 21 s.", "Its runs, timed or not, include those on the perfect crystal, and any on an element, but not those behind its hull of competing phases."]}}